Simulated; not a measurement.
{"formula": "Li2VO2(PO4)", "space_group": "Pna2_1", "property": "phonon spectrum", "method": {"name": "harmonic phonons by finite displacements in r²SCAN", "program": "The DFT code for the forces and phonopy 4.13 for the dynamical matrices, with our own scripts for the force constants, their interpolation and the sums", "known_error": "In our tests of r²SCAN on insulators without moments, the highest optical frequency at Γ, without any longitudinal shift, was typically 1.3% from the measured one (91 crystals) and the entropy at 298 K 1.2% (62), with nine in ten within about 6 and 4%, but one soft polar mode was 30% too low. Those tests had phonopy's usual interpolation, and not this one, which hasn't been tested against measurement. It's least sure for the softest sound waves, which it can make too stiff or too soft, and so for the displacements, above all in layers, chains or molecules."}, "notes": ["The force constants are from frozen waves at 8 distinct wavevectors, on a superlattice that is at least 9 Å across.", "The LO–TO splitting is from Born charges and ε∞ found by perturbation theory with r²SCAN.", "The optical frequencies at Γ are without the shift of the longitudinal modes.", "On a superlattice under 10 Å across the displacements may be off by 5% or more, since it has few of the long waves on which they rest.", "The sums over the modes are given whether or not the crystal survives to each temperature, and leave out anharmonicity and thermal expansion.", "An instability between the calculated wavevectors could be missed, as could a weak one to a uniform strain.", "The Debye temperature is that of a Debye spectrum with the same mean frequency, and can lie far from the usual one, which rests on the sound waves.", "Wavevectors q are in the reciprocal axes of the conventional cell.", "The remaining notes are on the crystal's structure and ground state.", "In a chromate or an alkali metal's vanadate, the gap in r²SCAN can be too wide, as four were by 15 to 23% in our tests."], "structure": {"cell": {"a": 10.295, "b": 4.63, "c": 8.52}, "sites": [["Li", "4a", 0.0885, 0.0262, 0], ["Li", "4a", 0.1317, 0.5343, 0.2976], ["V", "4a", 0.1094, 0.481, 0.6792], ["P", "4a", 0.2181, 0.0827, 0.4809], ["O", "4a", 0.0121, 0.2992, 0.1501], ["O", "4a", 0.0489, 0.2564, 0.8064], ["O", "4a", 0.0817, 0.232, 0.4894], ["O", "4a", 0.2125, 0.7361, 0.1182], ["O", "4a", 0.215, 0.757, 0.49], ["O", "4a", 0.221, 0.6876, 0.8236]], "relaxed_in": "r²SCAN", "starting_structure": "a calculated one from the Materials Project"}, "values": {"has_imaginary_modes": false, "highest_frequency_cm-1": 1180, "optical_frequencies_at_gamma_cm-1": [78, 83, 99, 100, 108, 118, 126, 154, 156, 158, 164, 170, 172, 181, 182, 193, 201, 202, 206, 206, 214, 223, 224, 228, 229, 231, 242, 244, 248, 254, 254, 258, 268, 269, 272, 278, 279, 280, 282, 286, 299, 310, 317, 319, 321, 324, 324, 330, 343, 343, 345, 346, 354, 360, 364, 368, 370, 372, 375, 385, 387, 393, 393, 396, 398, 398, 405, 412, 424, 433, 437, 438, 468, 476, 481, 482, 489, 513, 514, 519, 520, 559, 566, 570, 572, 604, 607, 623, 628, 628, 630, 643, 649, 910, 910, 916, 931, 932, 939, 941, 943, 946, 947, 966, 971, 977, 991, 996, 997, 1020, 1028, 1061, 1074, 1109, 1110, 1120, 1124], "highest_longitudinal_frequency_at_gamma_cm-1": 1180, "frequencies_at_zone_boundary_cm-1": {"q = (1/2, 0, 0)": [50, 50, 57, 57, 85, 85, 104, 104, 112, 112, 148, 148, 166, 166, 177, 177, 180, 180, 187, 187, 210, 210, 213, 213, 226, 226, 226, 226, 237, 237, 246, 246, 254, 254, 268, 268, 269, 269, 278, 278, 289, 289, 293, 293, 316, 316, 322, 322, 327, 327, 337, 337, 345, 345, 354, 354, 365, 365, 370, 370, 376, 376, 387, 387, 394, 394, 398, 398, 405, 405, 428, 428, 437, 437, 459, 459, 481, 481, 484, 484, 515, 515, 518, 518, 569, 569, 571, 571, 606, 606, 623, 623, 636, 636, 646, 646, 910, 910, 924, 924, 932, 932, 944, 944, 959, 959, 975, 975, 990, 990, 1004, 1004, 1037, 1037, 1070, 1070, 1110, 1110, 1123, 1123], "q = (0, 0, 1/2)": [67, 67, 69, 69, 94, 94, 106, 106, 133, 133, 136, 136, 162, 162, 172, 172, 183, 183, 196, 196, 205, 205, 216, 216, 225, 225, 228, 228, 237, 237, 247, 247, 247, 247, 260, 260, 271, 271, 274, 274, 283, 283, 287, 287, 307, 307, 319, 319, 333, 333, 335, 335, 345, 345, 355, 355, 363, 363, 366, 366, 382, 382, 382, 382, 396, 396, 397, 397, 405, 405, 417, 417, 454, 454, 456, 456, 484, 484, 502, 502, 516, 516, 516, 516, 564, 564, 570, 570, 618, 618, 625, 625, 636, 636, 644, 644, 913, 913, 926, 926, 936, 936, 941, 941, 953, 953, 968, 968, 989, 989, 1003, 1003, 1046, 1046, 1081, 1081, 1114, 1114, 1120, 1120], "q = (1/2, 0, 1/2)": [75, 75, 75, 75, 87, 87, 87, 87, 142, 142, 142, 142, 166, 166, 166, 166, 191, 191, 191, 191, 209, 209, 209, 209, 229, 229, 229, 229, 237, 237, 237, 237, 252, 252, 252, 252, 273, 273, 273, 273, 286, 286, 286, 286, 315, 315, 315, 315, 335, 335, 335, 335, 348, 348, 348, 348, 369, 369, 369, 369, 378, 378, 378, 378, 399, 399, 399, 399, 410, 410, 410, 410, 456, 456, 456, 456, 491, 491, 491, 491, 516, 516, 516, 516, 568, 568, 568, 568, 621, 621, 621, 621, 639, 639, 639, 639, 917, 917, 917, 917, 939, 939, 939, 939, 964, 964, 964, 964, 994, 994, 994, 994, 1062, 1062, 1062, 1062, 1116, 1116, 1116, 1116], "q = (0, 1/2, 0)": [101, 101, 115, 115, 127, 127, 132, 132, 149, 149, 158, 158, 166, 166, 178, 178, 186, 186, 198, 198, 202, 202, 215, 215, 222, 222, 233, 233, 235, 235, 242, 242, 249, 249, 253, 253, 259, 259, 272, 272, 277, 277, 279, 279, 290, 290, 296, 296, 314, 314, 328, 328, 340, 340, 359, 359, 363, 363, 366, 366, 368, 368, 375, 375, 388, 388, 404, 404, 410, 410, 433, 433, 436, 436, 443, 443, 488, 488, 505, 505, 512, 512, 526, 526, 566, 566, 570, 570, 614, 614, 624, 624, 626, 626, 632, 632, 922, 922, 928, 928, 938, 938, 944, 944, 956, 956, 973, 973, 976, 976, 985, 985, 1018, 1018, 1023, 1023, 1161, 1161, 1173, 1173], "q = (1/2, 1/2, 0)": [110, 110, 110, 110, 123, 123, 134, 134, 144, 144, 158, 158, 172, 172, 173, 173, 189, 189, 194, 194, 208, 208, 216, 216, 227, 227, 229, 229, 236, 236, 237, 237, 247, 247, 249, 249, 262, 262, 271, 271, 276, 276, 280, 280, 291, 291, 294, 294, 319, 319, 326, 326, 342, 342, 356, 356, 364, 364, 366, 366, 374, 374, 375, 375, 391, 391, 396, 396, 421, 421, 428, 428, 436, 436, 441, 441, 493, 493, 494, 494, 519, 519, 524, 524, 568, 568, 570, 570, 612, 612, 623, 623, 630, 630, 630, 630, 922, 922, 928, 928, 941, 941, 944, 944, 953, 953, 972, 972, 980, 980, 982, 982, 1020, 1020, 1021, 1021, 1163, 1163, 1170, 1170], "q = (0, 1/2, 1/2)": [110, 110, 114, 114, 122, 122, 134, 134, 142, 142, 150, 150, 168, 168, 180, 180, 190, 190, 198, 198, 209, 209, 222, 222, 224, 224, 229, 229, 234, 234, 236, 236, 246, 246, 255, 255, 262, 262, 271, 271, 279, 279, 281, 281, 286, 286, 300, 300, 316, 316, 326, 326, 346, 346, 348, 348, 358, 358, 364, 364, 374, 374, 377, 377, 392, 392, 398, 398, 407, 407, 420, 420, 441, 441, 447, 447, 486, 486, 509, 509, 513, 513, 534, 534, 563, 563, 574, 574, 605, 605, 621, 621, 630, 630, 632, 632, 926, 926, 932, 932, 936, 936, 946, 946, 957, 957, 962, 962, 970, 970, 991, 991, 1018, 1018, 1022, 1022, 1165, 1165, 1169, 1169], "q = (1/2, 1/2, 1/2)": [110, 110, 118, 118, 122, 122, 134, 134, 141, 141, 151, 151, 165, 165, 185, 185, 186, 186, 196, 196, 212, 212, 216, 216, 225, 225, 225, 225, 232, 232, 243, 243, 252, 252, 254, 254, 264, 264, 268, 268, 280, 280, 281, 281, 289, 289, 299, 299, 317, 317, 326, 326, 339, 339, 343, 343, 365, 365, 367, 367, 372, 372, 380, 380, 386, 386, 397, 397, 416, 416, 416, 416, 438, 438, 447, 447, 494, 494, 494, 494, 519, 519, 532, 532, 562, 562, 575, 575, 605, 605, 621, 621, 630, 630, 632, 632, 926, 926, 933, 933, 943, 943, 944, 944, 956, 956, 960, 960, 971, 971, 991, 991, 1017, 1017, 1021, 1021, 1166, 1166, 1167, 1167]}, "dispersion_cm-1": {"(ζ, 0, 0)": {"ζ = 0": [0, 0, 0, 78, 83, 99, 100, 108, 118, 126, 154, 156, 158, 164, 170, 172, 181, "…", 1080, 1109, 1110, 1119, 1126], "ζ = 1/4*": [27, 30, 46, 72, 72, 99, 103, 108, 114, 120, 151, 151, 162, 164, 172, 173, 182, "…", 1077, 1109, 1110, 1121, 1125], "ζ = 1/2": [50, 50, 57, 57, 85, 85, 104, 104, 112, 112, 148, 148, 166, 166, 177, 177, 180, 180, 187, 187, 210, 210, 213, 213, 226, 226, 226, 226, 237, 237, "…", 1004, 1004, 1037, 1037, 1070, 1070, 1110, 1110, 1123, 1123]}, "(0, ζ, 0)": {"ζ = 0": [0, 0, 0, 78, 83, 99, 100, 108, 118, 126, 154, 156, 158, 164, 170, 172, 181, "…", 1074, 1110, 1119, 1124, 1180], "ζ = 1/4*": [58, 67, 98, 109, 110, 111, 121, 127, 135, 135, 158, 161, 169, 169, 171, "…", 1052, 1142, 1144, 1146, 1180], "ζ = 1/2": [101, 101, 115, 115, 127, 127, 132, 132, 149, 149, 158, 158, 166, 166, 178, 178, 186, 186, 198, 198, 202, 202, 215, 215, 222, 222, 233, 233, 235, 235, "…", 985, 985, 1018, 1018, 1023, 1023, 1161, 1161, 1173, 1173]}, "(0, 0, ζ)": {"ζ = 0": [0, 0, 0, 78, 83, 99, 100, 108, 118, 126, 154, 156, 158, 164, 172, 172, 181, "…", 1089, 1109, 1114, 1119, 1124], "ζ = 1/4*": [36, 37, 65, 86, 88, 98, 98, 104, 113, 118, 154, 154, 162, 166, 170, "…", 1086, 1111, 1116, 1118, 1123], "ζ = 1/2": [67, 67, 69, 69, 94, 94, 106, 106, 133, 133, 136, 136, 162, 162, 172, 172, 183, 183, 196, 196, 205, 205, 216, 216, 225, 225, 228, 228, 237, 237, "…", 1003, 1003, 1046, 1046, 1081, 1081, 1114, 1114, 1120, 1120]}}, "density_of_states": {"bin_width_cm-1": 100, "percent_of_modes": [3, 14, 21, 18, 11, 7, 7, 0, 0, 13, 4, 3]}, "mean_frequency_cm-1": 467, "mean_frequency_by_element_cm-1": {"Li": 332, "V": 377, "P": 634, "O": 499}, "debye_temperature_of_the_mean_frequency_K": 895, "widest_gap_cm-1": 259, "branch_groups": [{"branches": 84, "range_cm-1": [0, 534], "kinetic_energy_percent": {"O": 55, "Li": 28, "V": 12}}, {"branches": 4, "range_cm-1": [559, 575], "kinetic_energy_percent": {"O": 75, "P": 18}}, {"branches": 8, "range_cm-1": [604, 650], "kinetic_energy_percent": {"O": 77, "P": 16}}, {"branches": 20, "range_cm-1": [909, 1089], "kinetic_energy_percent": {"O": 74, "P": 16}}, {"branches": 4, "range_cm-1": [1109, 1180], "kinetic_energy_percent": {"O": 56, "P": 42}}], "zero_point_energy_meV_per_atom": 86.8, "vibrational_free_energy_meV_per_atom": {"50 K": 87, "100 K": 86, "200 K": 79, "298 K": 67, "600 K": -5, "1000 K": -151}, "vibrational_entropy_J_per_K_mol_atoms": {"50 K": 0.6, "100 K": 3.0, "200 K": 9.5, "298 K": 15.4, "600 K": 29.1, "1000 K": 40.9}, "isochoric_heat_capacity_J_per_K_mol_atoms": {"50 K": 1.6, "100 K": 5.9, "200 K": 12.9, "298 K": 16.8, "600 K": 21.9, "1000 K": 23.7}, "isochoric_specific_heat_at_298_K_J_per_g_K": 0.877, "mean_on_site_force_constant_N_per_m": {"Li": 49, "V": 683, "P": 998, "O": 325}, "rms_displacement_along_one_axis_at_298_K_Å": {"Li": 0.126, "V": 0.075, "P": 0.071, "O": 0.091}, "rms_displacement_along_one_axis_at_0_K_Å": {"Li": 0.091, "V": 0.04, "P": 0.041, "O": 0.058}, "rms_displacement_by_axis_at_298_K_Å": {"Li": {"a": 0.131, "b": 0.127, "c": 0.121}, "V": {"a": 0.074, "b": 0.079, "c": 0.07}, "P": {"a": 0.078, "b": 0.064, "c": 0.07}, "O": {"a": 0.096, "b": 0.086, "c": 0.09}}}, "ground_state": {"method": "r²SCAN", "program": "dft", "energy_above_hull_meV_per_atom": 4, "magnetic_order": "none"}, "notes_on_the_results": {"notes": ["For the interpolation, each force constant, apart from the dipoles' part, which is summed by Ewald's method, is shared among its pair's periodic images, with weights that fall as the seventh power of their distance, and the shares are then adjusted to meet Born and Huang's conditions of rotational invariance and zero stress. That leaves the modes at the superlattice's own wavevectors as they were calculated.", "The zone's boundary is listed only where a wave doubles the cell. The softest mode there has 49% of its kinetic energy on O, 29% on V and 16% on P, and moves the atoms mostly along b.", "The dispersion's lines are in the reciprocal axes of the conventional cell, and run from Γ up to the wave that doubles the primitive cell. A point with * is interpolated, which is least sure for the lowest branches, and can make a real mode imaginary, or an imaginary one real. At ζ = 0 the longitudinal modes have their shift for that direction. On a superlattice under 10 Å across, a low mode with * can be off by half or more, as one was in our test of HfVGe. Only the lowest and the highest modes are listed, and … stands for the rest."]}, "run_times": {"this_property": ["r²SCAN single point (40 atoms, 32 k-points): 72 s on 4 vCPUs (Intel Xeon).", "r²SCAN single point, 271 runs: from 9 s (40 atoms, 32 k-points) to 35 s (80 atoms, 16 k-points) on 16 vCPUs, summing to 83 min.", "r²SCAN DFPT permittivity and Born charges with their ground state (40 atoms, 45 k-points, further k-points of its own for the field's response): 27 s on 16 vCPUs (AMD EPYC).", "phonopy, phonon spectrum and thermal properties from given force constants (40 atoms): 10 s on 4 vCPUs (AMD EPYC).", "phonopy, phonon spectrum and thermal properties from given force constants (40 atoms): 76 s on 1 vCPU (Intel Xeon).", "phonopy, phonon density of states from given force constants (40 atoms): 13 s on 1 vCPU (Intel Xeon).", "phonopy, phonon dispersion from given force constants (40 atoms): 2 s on 1 vCPU (Intel Xeon).", "Together these used 22 vCPU-hours."]}}